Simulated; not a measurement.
{"formula": "Sc3NpS6", "space_group": "P2_1/m", "property": "refractive index and optical absorption", "method": {"name": "r²SCAN by independent particles, moved to HSE06's gap, without excitons, local fields, phonons or spin–orbit coupling", "program": "dft", "known_error": "In our test on PbTe, whose gap spin–orbit coupling nearly closes, this method falsely made it a solar cell of 28% efficiency."}, "notes": ["Spin–orbit coupling, which is left out, splits a partly filled f shell, and may change the gap and this spectrum markedly.", "The onsets share the error of HSE06's gap. We have no test on such magnets, and in our tests on four magnetic dioxides of actinides HSE06 missed the measured gap by 0.3 eV on average.", "The remaining notes are on the crystal's structure and ground state.", "A partly filled 5f shell has several states in r²SCAN, and a calculation can end in one that is up to 0.1 eV per atom above the lowest, with another gap and another ranking of the magnetic orders.", "The ground state's moments on neptunium are the spins alone, without the orbital moments that spin–orbit coupling brings. The real moments on neptunium, and their order, may be quite different, or they may vanish.", "r²SCAN puts the filled 5f levels of neptunium too high and the empty ones too low, so the real gap may be much wider than r²SCAN's.", "The ground state's two gaps alone don't show whether spin–orbit coupling has inverted the bands.", "With spin–orbit coupling a gap in r²SCAN is usually too narrow, unless the bands are inverted, so it needn't be nearer the real one than the gap without.", "r²SCAN can choose the wrong magnetic order, or give one to a crystal that really has none."], "caution": "Some of these results are doubtful; see the notes after them.", "structure": {"cell": {"a": 10.67, "b": 3.797, "c": 10.841, "beta": 109.45}, "sites": [["Sc", "2e", 0.0532, 0.25, 0.1633], ["Sc", "2e", 0.3411, 0.25, 0.9111], ["Sc", "2e", 0.8218, 0.25, 0.4999], ["Np", "2e", 0.446, 0.25, 0.3011], ["S", "2e", 0.0239, 0.25, 0.3874], ["S", "2e", 0.1091, 0.25, 0.9434], ["S", "2e", 0.3772, 0.25, 0.5371], ["S", "2e", 0.5816, 0.25, 0.9123], ["S", "2e", 0.7019, 0.25, 0.2496], ["S", "2e", 0.7729, 0.25, 0.7321]], "relaxed_in": "r²SCAN", "starting_structure": "a calculated one from the Alexandria database"}, "values": {"refractive_index_at_long_wavelengths": 2.9, "electronic_permittivity": 8.4, "refractive_index_at_589_nm": 2.99, "refractive_index_at_589_nm_by_polarisation": {"along b": 2.79, "at 28° from a": 3.06, "at 48° from c": 3.1}, "birefringence_at_long_wavelengths": 0.347, "birefringence_at_589_nm": 0.315, "abbe_number": null, "onset_of_direct_absorption_at_1_per_μm_eV": 1.04, "onset_above_band_gap_eV": 0.15, "onset_of_direct_absorption_at_10_per_μm_eV": 2.61, "direct_absorption_at_589_nm_per_μm": 4.1, "efficiency_of_an_ideal_solar_cell_0.5_μm_thick_by_direct_absorption_percent": 26.2}, "ground_state": {"method": "r²SCAN", "program": "dft", "energy_above_hull_meV_per_atom": 15, "magnetic_order": "ferromagnetic", "kind_of_order_is_decided_in_this_method": false}, "notes_on_the_results": {"notes": ["Spin–orbit coupling takes much of r²SCAN's gap, so this spectrum, which lacks it, may be far from the real one.", "Every transition is moved up by 0.67 eV, which makes the least direct gap 0.89 eV, as in HSE06. That is also its band gap.", "The transition across r²SCAN's least direct gap, at Γ, is forbidden or nearly so: its Kane energy 2|p|²/m is under 0.01 eV. The first transition at that point whose mean Kane energy is 1 eV or more lies 2.07 eV higher.", "Some polarisation reaches 1 per μm at 1.00 eV, and at 1.16 eV all of them do, a spread of 0.16 eV. The first polarisation lies along b and the last at 8° from c, 90° apart.", "Up to 8 eV, the mean ε₂, smoothed by 0.1 eV, has peaks of 3.0 at 1.2 eV, 9.2 at 4.6 eV and 8.9 at 5.8 eV.", "Light of 589 nm lies above the direct gap, so the index there is the real part of a complex one, which we haven't tested and which can change fast with the wavelength. The mean index rises by 0.2347 from 656 to 486 nm, for an Abbe number of 8.5, which doesn't count, since the crystal absorbs at or near those wavelengths.", "Sunlight (AM1.5G) offers 52.1 mA/cm² above the band gap of 0.89 eV, of which a film 500 nm thick on a mirror, with no reflection at its front, absorbs 47.1. With only the radiative loss of a perfect absorber with that gap, a film's efficiency would be 26.2%. That is as uncertain as the absorption near the edge.", "The shift exceeds the gap that it corrects, so the strength of the absorption near the edge is uncertain. Where that absorption is strong, the index is uncertain too, even at long wavelengths. In a magnet one shift for all transitions is crude, and those within an ion's own shell, which colour many such crystals, are missing. With Np, spin–orbit coupling could lower the edge by anything from almost nothing to about 1.2 eV, and no value from this spectrum is corrected for that. If p, d or f levels of Np form a band edge, spin–orbit coupling mixes them, which can brighten a weak or forbidden transition, though not one that parity forbids, and can shrink the spread between polarisations. r²SCAN misplaces the f levels of Np, so the transitions from or to them are unreliable.", "The remaining notes are on the crystal's structure and ground state.", "The magnetic order is undecided, since the lowest states are too close to rank with confidence."]}, "run_times": {"this_property": ["HSE06 single point with band energies, 3 runs (20 atoms, 18 k-points, spin-polarised): from 12 min (bands at 5 k-points) to 20 min (bands at 7 k-points) on 16 vCPUs (Intel Xeon), summing to 45 min.", "PBEsol+U single point, 2 runs (20 atoms, 8 k-points, spin-polarised): 22 s to 6.9 min each on 4 vCPUs (Intel Xeon).", "PBEsol+U search for the lowest filling of the orbitals (20 atoms, 8 k-points, spin-polarised, light settings): 4.6 min on 4 vCPUs (Intel Xeon).", "r²SCAN single point with independent-particle optics, 2 runs (20 atoms, 100 k-points, spin-polarised): 1.8 min (1 k-point for the optics, 79 empty bands) and 40 min (133 empty bands, k·p interpolation between the k-points) on 16 vCPUs (Intel Xeon).", "Together these used 24 vCPU-hours."]}}